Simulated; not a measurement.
{"formula": "Sc2CrTeO8", "space_group": "Cmmm", "property": "relaxed structure and formation energy", "method": {"name": "r²SCAN", "program": "dft", "known_error": "On oxides and halides in our tests, it missed measured formation enthalpies by 0.07 eV per atom and volumes by 1% on average. Its competing phases and elements may have used any of our builds. Put on one zero, their energies agreed within 0.13 meV per atom in nine of ten, but about one magnetic run in fifty ended in another state."}, "notes": ["A learned potential took the relaxation's first steps, and DFT finished it. No distortion of lower symmetry was looked for, except any that an order of spins or orbitals brings, so the crystal may be unstable against one.", "The values with spin–orbit coupling rest on a further run, with no atom moved and the spins started along c. All the others leave it out.", "The hull is built from a list of measured and predicted phases of these elements, in the same method. Most of those were relaxed by a learned potential and then loosely by DFT, which in a few left the potential's cell as it was.", "In our tests the cohesive energies of 22 transition metals missed by 0.4 eV per atom on average, and a compound carries its elements' errors in proportion.", "A label such as O1 counts that element's sites, in the structure's order.", "Our list of phases has no other structure of this formula, so none was compared.", "Its gap is called direct or indirect in the zone of the magnetic cell, which is twice as large as the crystal's primitive cell and folds its bands.", "r²SCAN can choose the wrong magnetic order, or give one to a crystal that really has none."], "caution": "Some of these results are doubtful; see the notes after them.", "values": {"formation_energy_eV_per_atom": -2.493, "energy_above_hull_meV_per_atom": 76, "cohesive_energy_eV_per_atom": 5.54, "band_gap_eV": 0.55, "gap_is_direct": false, "least_direct_gap_eV": 0.58, "density_g_per_cm3": 4.88, "volume_Å3_per_atom": 11.26, "magnetic_order": "antiferromagnetic", "kind_of_order_is_decided_in_this_method": true, "net_moment_μB_per_formula_unit": 0.0, "formation_energy_with_spin_orbit_eV_per_atom": -2.487, "band_gap_with_spin_orbit_eV": 0.55, "dimensions_of_bonding": 3, "is_polar": false, "nearest_neighbours_Å": {"Cr–O": 1.84, "Te–O": 1.9, "Sc–O": 2.06}, "neighbours": {"Sc": "6 O (2 at 2.06, 2 at 2.07 and 2 at 2.14 Å) [ScO₆ octahedron, angles 81 to 96°]", "Cr": "6 O (2 at 1.84 and 4 at 2.01 Å) [CrO₆ octahedron, angles 77 to 103°]", "Te": "6 O (2 at 1.90 and 4 at 1.95 Å) [TeO₆ octahedron, angles 79 to 101°]", "O1": "1 Cr at 1.84 Å and 2 Sc at 2.06 Å", "O2": "1 Te at 1.90 Å and 2 Sc at 2.07 Å", "O3": "1 Te at 1.95 Å, 1 Cr at 2.01 Å and 1 Sc at 2.14 Å"}, "shortest_distances_of_other_pairs_Å": {"Sc–Sc": 3.01, "Sc–Cr": 3.58}, "lowest_mixture_of_other_formulas": [{"formula": "Sc2TeO6", "space_group": "P321", "share_of_atoms": 0.75, "formation_energy_eV_per_atom": -2.696, "structure_is_from": "the Materials Project"}, {"formula": "CrO2", "space_group": "P4_2/mnm", "share_of_atoms": 0.25, "formation_energy_eV_per_atom": -2.185, "structure_is_from": "the Materials Project"}], "energy_above_that_mixture_meV_per_atom": 76}, "structure": {"cell": {"a": 6.495, "b": 6.762, "c": 6.156}, "sites": [["Sc", "4k", 0, 0, 0.2443], ["Cr", "2b", 0.5, 0, 0], ["Te", "2c", 0.5, 0, 0.5], ["O", "4g", 0.2166, 0, 0], ["O", "4h", 0.2075, 0, 0.5], ["O", "8n", 0, 0.316, 0.2559]], "relaxed_in": "r²SCAN", "before_relaxation": {"source": "a calculated one from the Alexandria database", "space_group": "Cmmm", "cell": {"a": 6.568, "b": 6.855, "c": 6.23}, "sites": [["Sc", "4k", 0, 0, 0.2445], ["Cr", "2b", 0.5, 0, 0], ["Te", "2c", 0.5, 0, 0.5], ["O", "4g", 0.2135, 0, 0], ["O", "4h", 0.2066, 0, 0.5], ["O", "8n", 0, 0.3155, 0.2563]]}}, "notes_on_the_results": {"notes": ["Through its 6 O, Sc shares edges with 2 Sc, and corners with 4 Cr and 4 Te. Through its 6 O, Cr shares edges with 2 Te, and corners with 8 Sc. Through its 6 O, Te shares edges with 2 Cr, and corners with 8 Sc.", "The formation energy is relative to hcp Sc (ferromagnetic in r²SCAN, unlike the real metal; the moments lower that metal by about 40 meV per Sc atom), antiferromagnetic bcc Cr, trigonal Te and O₂ molecules.", "The relaxed crystal is itself among the listed phases, one from Alexandria.", "Without a U, the gap in r²SCAN of a compound with moments on an open d shell can be several times too narrow."]}, "run_times": {"relaxation_and_ground_state": ["The learned potential PET-OMat, first guess at the structure, which DFT may not use (12 atoms): 11 s on 4 vCPUs (AMD EPYC).", "r²SCAN single point, 10 runs (12 atoms): from 8 s (144 k-points, light settings) to 22 s (300 k-points, spin-polarised) on 4 vCPUs (AMD EPYC), summing to 2.4 min.", "r²SCAN single point, 9 runs (24 atoms, spin-polarised): from 8 s (72 k-points, light settings) to 13 s (144 k-points) on 16 vCPUs (AMD EPYC), summing to 90 s.", "r²SCAN relaxation (12 atoms, 144 k-points, spin-polarised, 6 steps): 11 s on 16 vCPUs (AMD EPYC).", "r²SCAN single point with band energies, 3 runs (24 atoms, spin-polarised): from 22 s (144 k-points, bands at 34 k-points) to 25 s (48 k-points, bands at 11 k-points) on 16 vCPUs, summing to 71 s.", "r²SCAN+SOC single point with band energies (24 atoms, 48 k-points, bands at 11 k-points): 91 s on 16 vCPUs (AMD EPYC).", "Together these used 81 vCPU-minutes."]}}